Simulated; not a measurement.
{"formula": "MnBO3", "space_group": "R-3", "property": "relaxed structure and formation energy", "method": {"name": "r²SCAN+U (U = 1.7 eV on Mn)", "program": "dft", "known_error": "On oxides and halides with a U in our tests, it missed measured formation enthalpies by 0.03 eV per atom and volumes by 1% on average. Its competing phases and elements may have used any of our builds. Put on one zero, their energies agreed within 0.13 meV per atom in nine of ten, but about one magnetic run in fifty ended in another state."}, "notes": ["A learned potential took the relaxation's first steps, and DFT finished it. No distortion of lower symmetry was looked for, except any that an order of spins or orbitals brings, so the crystal may be unstable against one.", "The hull is built from a list of measured and predicted phases of these elements, in the same method. Most of those were relaxed by a learned potential and then loosely by DFT, which in a few left the potential's cell as it was.", "The energies of the metals with a U, and of O₂, F₂ and Cl₂, each have a shift that is fitted to measured formation enthalpies.", "A label such as Mn1 counts that element's sites, in the structure's order.", "The formation energy is relative to Mn's fitted energy, α-rhombohedral B and O₂'s fitted energy.", "In our tests on oxides of divalent Mn or Ni, the gap in r²SCAN with a U was mostly too narrow, by up to 1.8 eV.", "r²SCAN+U can choose the wrong magnetic order, or give one to a crystal that really has none."], "values": {"formation_energy_eV_per_atom": -2.332, "energy_above_hull_meV_per_atom": 14, "band_gap_eV": 0.92, "gap_is_direct": false, "least_direct_gap_eV": 0.98, "density_g_per_cm3": 4.12, "volume_Å3_per_atom": 9.17, "magnetic_order": "ferromagnetic", "kind_of_order_is_decided_in_this_method": true, "net_moment_μB_per_formula_unit": 4.0, "dimensions_of_bonding": 3, "is_polar": false, "nearest_neighbours_Å": {"B–O": 1.38, "Mn–O": 1.93}, "neighbours": {"Mn1": "6 O at 2.17 Å [MnO₆ octahedron, angles 86 to 94°]", "Mn2": "6 O at 1.93 Å [MnO₆ octahedron]", "B": "3 O at 1.38 Å", "O": "1 B at 1.38 Å and 2 Mn at 1.93 and 2.17 Å"}, "shortest_distances_of_other_pairs_Å": {"Mn–Mn": 3.64}, "lowest_mixture_of_other_formulas": [{"formula": "MnB4O7", "space_group": "Pbca", "share_of_atoms": 0.554, "formation_energy_eV_per_atom": -2.604, "structure_is_from": "the Materials Project"}, {"formula": "Mn7BO12", "space_group": "I4_1/acd", "share_of_atoms": 0.308, "formation_energy_eV_per_atom": -2.103, "structure_is_by_analogy": true}, {"formula": "MnO2", "space_group": "Pnnm", "share_of_atoms": 0.139, "formation_energy_eV_per_atom": -1.835, "structure_is_from": "the Materials Project"}], "energy_above_that_mixture_meV_per_atom": 12}, "structure": {"cell": {"a": 4.635, "c": 14.778}, "sites": [["Mn", "3a", 0, 0, 0], ["Mn", "3b", 0, 0, 0.5], ["B", "6c", 0, 0, 0.2407], ["O", "18f", 0.0238, 0.308, 0.2434]], "relaxed_in": "r²SCAN+U (U = 1.7 eV on Mn)", "before_relaxation": {"source": "a calculated one from the Open Quantum Materials Database", "space_group": "R-3", "cell": {"a": 4.646, "c": 14.69}, "sites": [["Mn", "3a", 0, 0, 0], ["Mn", "3b", 0, 0, 0.5], ["B", "6c", 0, 0, 0.243], ["O", "18f", 0.0176, 0.3055, 0.2453]]}}, "notes_on_the_results": {"notes": ["Through its 6 O, each Mn shares corners with 6 Mn (Mn–O–Mn 125°) and 6 B. Through its 3 O, B shares corners with 6 Mn.", "The crystal lies 14 meV per atom above another structure of this formula, one from the Materials Project in space group C2/c. That structure has a formation energy of −2.346 eV per atom and 9.1 Å³ per atom, and is listed with 10 atoms in its primitive cell. On its own mesh of k-points, that structure's gap is 0.5 eV in r²SCAN+U (a full calculation may find another magnetic order, and a gap that differs by about 1 eV).", "Occupations of the d shells' natural orbitals, out of 1 for each spin, with U = 1.7 eV on Mn: Mn1, majority 1.00 × 3, 0.95 × 2 and minority 0.09 × 2, 0.03, 0.02 × 2; Mn2, majority 0.99 × 3, 0.55 × 2 and minority 0.27 × 2, 0.10, 0.08 × 2.", "The band gap is indirect, from the zone-boundary point k = (0.5, 0, 0.5) to a point near k = (0.4, −0.2, 0.84). Both edges of the gap belong to the majority spin. The least direct gap within one spin lies at the zone-boundary point k = (0.5, 0, 0.5). Here k is in the reciprocal axes of the conventional cell."]}, "run_times": {"relaxation_and_ground_state": ["The learned potential PET-OMat, first guess at the structure, which DFT may not use (10 atoms): 9 s on 4 vCPUs (AMD EPYC).", "r²SCAN+U single point, 6 runs (spin-polarised): from 7 s (10 atoms, 162 k-points, light settings) to 11 s (20 atoms, 81 k-points, light settings) on 4 vCPUs (AMD EPYC), summing to 55 s.", "r²SCAN+U single point, 7 runs (spin-polarised): from 6 s (10 atoms, 8×8×8 k-mesh) to 18 s (40 atoms, 64 k-points, light settings) on 16 vCPUs (AMD EPYC), summing to 70 s.", "r²SCAN+U relaxation, 5 runs (spin-polarised): from 9 s (10 atoms, 8×8×8 k-mesh, 2 steps) to 14 s (20 atoms, 50 k-points, 8 steps) on 16 vCPUs (AMD EPYC), summing to 53 s.", "r²SCAN+U single point with band energies, 3 runs (10 atoms, 8×8×8 k-mesh, spin-polarised): from 7 s (bands at 23 k-points) to 9 s (bands at 267 k-points) on 16 vCPUs (AMD EPYC), summing to 23 s.", "Together these used 43 vCPU-minutes."]}}